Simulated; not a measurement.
{"formula": "Nb5Ge3", "space_group": "I4/mcm", "property": "plasma frequency and Fermi velocity", "method": {"name": "r²SCAN", "program": "The DFT code and BoltzTraP2 26.3.1", "known_error": "In our tests on 28 metals, its plasma frequencies missed the measured ones by 13% in the median and were mostly too high, most of all in the magnets Fe and FeSn, at 1.7 and 2.6 times the measured."}, "notes": ["BoltzTraP2 interpolated the bands from 520 irreducible k-points. The sums over the Fermi surface are at 300 K, without spin–orbit coupling. The plasma frequency is Drude's, unscreened. All electrons are taken to have one mean free path λ, which isn't calculated. Correlations that make electrons heavier are left out."], "values": {"plasma_frequency_eV": 3.61, "rms_fermi_velocity_1e5_m_per_s": 4.51, "resistivity_times_mean_free_path_1e-16_ohm_m2": 17.9, "lowest_plasma_frequency_eV": 3.49, "highest_plasma_frequency_eV": 3.67, "resistivity_times_mean_free_path_along_best_axis_1e-16_ohm_m2": 17.4, "resistivity_times_mean_free_path_along_worst_axis_1e-16_ohm_m2": 19.1}, "structure": {"cell": {"a": 6.685, "c": 12.03}, "sites": [["Nb", "4c", 0, 0, 0], ["Nb", "16l", 0.1633, 0.6633, 0.1521], ["Ge", "4a", 0, 0, 0.25], ["Ge", "8h", 0.3656, 0.8656, 0]], "relaxed_in": "r²SCAN", "starting_structure": "a calculated one from the Materials Project"}, "ground_state": {"method": "r²SCAN", "program": "dft", "energy_above_hull_meV_per_atom": 0, "magnetic_order": "none"}, "notes_on_the_results": {"notes": ["The plasma frequency is 3.67 eV in the ab plane and 3.49 along c, with a root mean square of 3.61.", "The resistivity times λ is 17.4 × 10⁻¹⁶ Ω m² in the ab plane and 19.1 along c, with a harmonic mean of 17.9."]}, "run_times": {"this_property": ["r²SCAN single point with band energies, 7 runs (16 atoms, 200 k-points): from 12 s (bands at 38 k-points) to 53 s (bands at 320 k-points) on 16 vCPUs, summing to 4.0 min.", "BoltzTraP2, band interpolation and Boltzmann transport, 4 runs (16 atoms, 9 bands): from 4 s (84 irreducible k-points) to 9 s (520 irreducible k-points) on 4 vCPUs (Intel Xeon), summing to 24 s.", "Together these used 66 vCPU-minutes."]}}